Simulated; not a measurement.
{"molecule": "CoFCl2", "what": "How dichlorofluorocobalt ionises, takes up an electron and breaks into ions, in the gas", "formula": "Cl2CoF", "about": "Each species is calculated as one molecule in vacuum, in its lowest form found. Molecules are chosen to fill series, and some have never been made.", "series": ["The ions of MFCl2, in the gas", "The ions of CoCl2X, in the gas", "The ions of CoF₃₋ₙClₙ, in the gas", "The ions of CoFClₙ, in the gas", "Ions by the loss of F from MFCl2, in the gas", "Ions by the loss of X from CoCl2X, in the gas", "Ions by the loss of F from CoF₃₋ₙClₙ, in the gas", "Ions by the loss of F from CoFClₙ, in the gas", "Ions by the loss of Cl from MFCl2, in the gas", "Ions by the loss of Cl from CoCl2X, in the gas", "Ions by the loss of Cl from CoF₃₋ₙClₙ, in the gas"], "method": {"program": "PySCF 2.15.1, with density fitting. Our own code converges most of its orbitals, by direct minimisation, moves the atoms, and does some of its sums in a faster order.", "structures": "Relaxed in ωB97X-D3(BJ) and def2-TZVP (def2-SVP on C and H past 12 atoms), with core potentials beyond Kr, and with diffuse s and p functions for an anion. Differences of its forces gave the harmonic vibrations. Hirshfeld's charges and spins rest on spherical, spin-restricted Hartree–Fock atoms in their ground configurations, with fractional fillings.", "search": "A neutral's shapes, conformers and spins were searched with the learned potential OrbMol-v2, and then with DFT. Each ion was relaxed in its likely spins, first in def2-SVP, from the neutral's structure, from forms that the potential proposed and, with up to 8 atoms, from stretched and bent ones. It's the lowest form that any start reached, even if its bonds changed. Other isomers weren't searched for, and may lie lower.", "energies": "Differences of single points on those structures, with all electrons and scalar relativity (X2C), in x2c-TZVPPall with diffuse s, p and d functions (on H, x2c-TZVPall with a diffuse s). Each electronic state is the lowest found in ωB97X-D3(BJ), and the other methods start from it. Open shells are unrestricted, and so is a singlet where that was found to lower it. The main method is ωB97M-V, whose VV10 term is added after convergence, and B2GP-PLYP is a double hybrid. Each species has the spin that is lowest in ωB97M-V, unless all three other functionals put another lower. PBE0, and r²SCAN more so, tend to spread a hole or an extra electron too widely, which makes such ions too stable. An anion counts only if it holds its electron, in ωB97M-V and at its own structure, since the energy of one that doesn't depends on the basis.", "CCSD(T)": "On BHandHLYP's determinant of the same state, in x2c-QZVPPall with diffuse s to f functions (on H, x2c-TZVPPall with diffuse s and p). The empty orbitals are cut to the natural ones with fillings over about 10⁻⁴, and MP2 adds the rest. The valence is correlated, with the outer core of groups 1 to 12 and the filled d shell of groups 13 and 14. It isn't extrapolated to a complete basis.", "shared_terms": "Every method's value includes the same spin–orbit shift, from two-component X2C with Boettger's screening, in a split-valence basis, with 30% exact and 70% non-collinear Slater exchange, whose spin part is scaled where a transition metal's spin would otherwise change. In tests that scaling itself lowered a state by up to 0.14 eV (2% of an ionisation energy), and which states had it isn't recorded. The shift can also miss much of a degenerate level's lowering, which matters most in small radicals of heavy metals. Adiabatic values and thresholds are for 0 K, with the same unscaled zero-point energies. Vertical ones have none. An affinity is positive where the anion lies below the neutral.", "neutrals_whose_search_was_refined_in_PBE0-D3(BJ)_in_dft": ["CoCl2"]}, "checks_against_measurements": ["On 24 measured vertical ionisation energies of transition metals' compounds (d⁰ and d¹⁰ halides and oxides, metallocenes and two carbonyls), ωB97M-V is off by a mean of 0.22 eV (2.3%), which passes the limit of 5% that was set beforehand, as do its trends. It had no case like this one, so this counts as unchecked.", "On 23 measured adiabatic ionisation energies of transition metals' compounds (small oxides, carbonyls, Cp compounds and three monofluorides), ωB97M-V is off by a mean of 0.22 eV (2.9%), which passes the limit of 5% that was set beforehand, as do its trends. It had no case like this one, so this counts as unchecked.", "On 36 measured adiabatic electron affinities of transition metals' compounds (mostly oxides and carbonyls, with only two halides), ωB97M-V is off by a mean of 0.20 eV (9.8%), which passes the limit of 12% that was set beforehand, as do its trends. It had no case like this one, so this counts as unchecked.", "On 14 measured vertical detachment energies (two thirds of them of metal halides' closed-shell anions), ωB97M-V is off by a mean of 0.13 eV (2.7%), but that is too few to judge. It gave no value for 1 more. Its mean signed error is -2.0%, and its largest is 0.22 eV. Its differences between related molecules are 17% off, and 5 of the 5 that are clearly not zero have the right sign. The other methods' mean errors are PBE0-D3(BJ) 11.1% on 14, r²SCAN-D4 15.0% on 14, B2GP-PLYP-D3(BJ) 5.4% on 14, CCSD(T) 1.2% on 14.", "On 16 measured thresholds of dissociative ionisation (of halomethanes, three hydrides and three carbonyls), ωB97M-V is off by a mean of 0.25 eV (2.1%), which passes the limit of 3% that was set beforehand, as do its trends. It had no case like this one, so this counts as unchecked.", "Vertical affinities and the other thresholds have no check of their own."], "check_of_the_search": "120 of these molecules, of up to 25 atoms, were drawn at random and calculated again from other starts, with twice the search. Of 63 main-group ones, 59 kept their ionisation energies and adiabatic affinity within 0.05 eV (about 0.5% of an ionisation energy), and in 1 a value changed by over 0.2 eV or only one search found the ion. Of 57 with a transition metal, 54 kept their ionisation energies and adiabatic affinity within 0.05 eV (about 0.5% of an ionisation energy), and in none a value changed by over 0.2 eV or only one search found the ion.", "check_in_a_second_code": "Psi4 1.11 repeated ωB97M-V's single points for 56 small molecules drawn at random, from its own first guess and with no search for the electronic state. Of 99 adiabatic ionisation energies and affinities, 88 agree within 0.02 eV (about 0.2% of an ionisation energy, or 1% of an affinity), and 9 differ by over 0.1 eV. In 8 of those Psi4's total energies are the higher, as they would be if it stopped in a higher state. The median difference is 0.3 meV. ", "doubts": ["Some of these results are doubtful; see the notes after them."], "ionisation": {"vertical_ionisation_energy": {"eV": {"ωB97M-V": 11.79, "PBE0-D3(BJ)": 11.51, "r²SCAN-D4": 11.09, "B2GP-PLYP-D3(BJ)": 11.74, "CCSD(T)": 11.67}, "agreement": "They agree on its sign, and span 0.70 eV (6% of ωB97M-V's).", "of_which_eV": {"spin–orbit": 0.0}}, "adiabatic_ionisation_energy": {"the_ion_is": "rearranged", "eV": {"ωB97M-V": 10.7, "PBE0-D3(BJ)": 10.95, "r²SCAN-D4": 11.64, "B2GP-PLYP-D3(BJ)": 10.79, "CCSD(T)": 10.99}, "agreement": "They agree on its sign, and span 0.94 eV (9% of ωB97M-V's).", "of_which_eV": {"zero-point": -0.02, "spin–orbit": -0.01}}, "the_ion's_relaxation_from_the_neutral's_structure_in_ωB97M-V_eV": -1.06, "the_orbital_that_is_emptied_in_ωB97M-V": {"percent_on": {"Co 3d": 91, "Co 4s": 6}, "rms_radius_Å": 0.8, "without_that_electron_it_is_a": "sextet"}, "notes": ["CoFCl2⁺ has 1 new Cl–Cl contact at a bonding distance (2.01 Å).", "A spectrum is unlikely to show the adiabatic value, since that form is so unlike the neutral, and a barrier may lie between them.", "In the search's def2-SVP, the lowest form with the neutral's bonds is a sextet 0.8 eV higher, which may not be a minimum."]}, "attachment": {"vertical_electron_affinity": {"eV": {"ωB97M-V": 4.0, "PBE0-D3(BJ)": 3.77, "r²SCAN-D4": 3.33, "B2GP-PLYP-D3(BJ)": 4.01, "CCSD(T)": 3.94}, "agreement": "They agree on its sign, and span 0.68 eV (17% of ωB97M-V's).", "of_which_eV": {"spin–orbit": 0.01}}, "adiabatic_electron_affinity": {"eV": {"ωB97M-V": 4.42, "PBE0-D3(BJ)": 4.12, "r²SCAN-D4": 3.59, "B2GP-PLYP-D3(BJ)": 4.44, "CCSD(T)": 4.26}, "agreement": "They agree on its sign, and span 0.85 eV (19% of ωB97M-V's).", "of_which_eV": {"zero-point": 0.03, "spin–orbit": 0.01}}, "anion's_vertical_detachment_energy": {"eV": {"ωB97M-V": 4.9, "PBE0-D3(BJ)": 4.59, "r²SCAN-D4": 4.02, "B2GP-PLYP-D3(BJ)": 4.93, "CCSD(T)": 4.81}, "agreement": "They agree on its sign, and span 0.91 eV (19% of ωB97M-V's).", "of_which_eV": {"spin–orbit": 0.01}}, "the_ion's_relaxation_from_the_neutral's_structure_in_ωB97M-V_eV": -0.39, "the_extra_electron's_orbital_in_the_relaxed_anion_in_ωB97M-V": {"percent_on": {"Co 3d": 84, "Cl 3p": 14}, "rms_radius_Å": 1.2, "without_that_electron_it_is_a": "quintet"}}, "breaking": {"a_threshold_is": "The least energy that an electron has to bring, for two parts at rest in their lowest forms. An ion can appear later than that, since no barrier or rate of breaking is calculated, and attachment happens only at the molecule's resonances, which aren't calculated either. A negative threshold means that the step gives out energy. To break a bond into neutrals or an ion pair, an electron usually has to excite the molecule first, which can take several eV more than the energy given. Only the breaks that are listed were calculated, and another, such as one within a ligand or the loss of H2 or HX, may need less.", "breaks": [{"parts": [{"species": "CoCl2", "name": "cobalt dichloride", "spins": {"CoCl2": "quartet", "CoCl2⁺": "quintet", "CoCl2⁻": "triplet"}, "in_ωB97M-V_eV": {"adiabatic ionisation energy": 10.82, "adiabatic electron affinity": 2.53}}, {"species": "F", "name": "fluorine atom", "spins": {"F": "doublet", "F⁺": "triplet", "F⁻": "singlet"}, "in_ωB97M-V_eV": {"adiabatic ionisation energy": 17.43, "adiabatic electron affinity": 3.34}}], "thresholds": [{"bond dissociation energy at 0 K": "CoFCl2 → CoCl2 + F", "eV": {"ωB97M-V": 2.63, "PBE0-D3(BJ)": 2.85, "r²SCAN-D4": 3.48, "B2GP-PLYP-D3(BJ)": 2.62, "CCSD(T)": 2.89}, "agreement": "They agree on its sign, and span 0.86 eV (33% of ωB97M-V's).", "of_which_eV": {"zero-point": -0.06, "spin–orbit": -0.01}}, {"dissociative ionisation": "e⁻ + CoFCl2 → CoCl2⁺ + F + 2 e⁻", "eV": {"ωB97M-V": 13.46, "PBE0-D3(BJ)": 13.24, "r²SCAN-D4": 13.44, "B2GP-PLYP-D3(BJ)": 13.25, "CCSD(T)": 13.5}, "agreement": "They agree on its sign, and span 0.26 eV (2% of ωB97M-V's).", "of_which_eV": {"zero-point": -0.06, "spin–orbit": 0.0}, "dissociation_energy_of_CoFCl2⁺_into_these_in_ωB97M-V_eV": 2.75}, {"dissociative ionisation": "e⁻ + CoFCl2 → CoCl2 + F⁺ + 2 e⁻", "eV": {"ωB97M-V": 20.06, "PBE0-D3(BJ)": 20.28, "r²SCAN-D4": 21.0, "B2GP-PLYP-D3(BJ)": 19.99, "CCSD(T)": 20.22}, "agreement": "They agree on its sign, and span 1.01 eV (5% of ωB97M-V's).", "of_which_eV": {"zero-point": -0.06, "spin–orbit": -0.01}, "dissociation_energy_of_CoFCl2⁺_into_these_in_ωB97M-V_eV": 9.36}, {"dissociative attachment": "e⁻ + CoFCl2 → CoCl2⁻ + F", "eV": {"ωB97M-V": 0.1, "PBE0-D3(BJ)": 0.43, "r²SCAN-D4": 0.96, "B2GP-PLYP-D3(BJ)": -0.07, "CCSD(T)": 0.41}, "agreement": "They disagree on its sign, and span 1.03 eV (1030% of ωB97M-V's).", "of_which_eV": {"zero-point": -0.07, "spin–orbit": -0.01}, "dissociation_energy_of_CoFCl2⁻_into_these_in_ωB97M-V_eV": 4.52}, {"dissociative attachment": "e⁻ + CoFCl2 → CoCl2 + F⁻", "eV": {"ωB97M-V": -0.7, "PBE0-D3(BJ)": -0.37, "r²SCAN-D4": 0.19, "B2GP-PLYP-D3(BJ)": -0.73, "CCSD(T)": -0.45}, "agreement": "They disagree on its sign, and span 0.92 eV (131% of ωB97M-V's).", "of_which_eV": {"zero-point": -0.06, "spin–orbit": -0.01}, "dissociation_energy_of_CoFCl2⁻_into_these_in_ωB97M-V_eV": 3.71}, {"ion pair": "e⁻ + CoFCl2 → CoCl2⁺ + F⁻ + e⁻", "eV": {"ωB97M-V": 10.12, "PBE0-D3(BJ)": 10.02, "r²SCAN-D4": 10.16, "B2GP-PLYP-D3(BJ)": 9.9, "CCSD(T)": 10.16}, "agreement": "They agree on its sign, and span 0.26 eV (3% of ωB97M-V's).", "of_which_eV": {"zero-point": -0.06, "spin–orbit": 0.0}}]}, {"parts": [{"species": "CoFCl", "name": "chlorofluorocobalt", "spins": {"CoFCl": "quartet", "CoFCl⁺": "quintet", "CoFCl⁻": "triplet"}, "in_ωB97M-V_eV": {"adiabatic ionisation energy": 10.9, "adiabatic electron affinity": 2.31}}, {"species": "Cl", "name": "chlorine atom", "spins": {"Cl": "doublet", "Cl⁺": "triplet", "Cl⁻": "singlet"}, "in_ωB97M-V_eV": {"adiabatic ionisation energy": 12.99, "adiabatic electron affinity": 3.59}}], "thresholds": [{"bond dissociation energy at 0 K": "CoFCl2 → CoFCl + Cl", "eV": {"ωB97M-V": 1.83, "PBE0-D3(BJ)": 2.07, "r²SCAN-D4": 2.76, "B2GP-PLYP-D3(BJ)": 1.73, "CCSD(T)": 2.0}, "agreement": "They agree on its sign, and span 1.03 eV (56% of ωB97M-V's).", "of_which_eV": {"zero-point": -0.04, "spin–orbit": -0.05}}, {"dissociative ionisation": "e⁻ + CoFCl2 → CoFCl⁺ + Cl + 2 e⁻", "eV": {"ωB97M-V": 12.72, "PBE0-D3(BJ)": 12.66, "r²SCAN-D4": 12.82, "B2GP-PLYP-D3(BJ)": 12.61, "CCSD(T)": 12.74}, "agreement": "They agree on its sign, and span 0.21 eV (2% of ωB97M-V's).", "of_which_eV": {"zero-point": -0.03, "spin–orbit": -0.04}, "dissociation_energy_of_CoFCl2⁺_into_these_in_ωB97M-V_eV": 2.02}, {"dissociative ionisation": "e⁻ + CoFCl2 → CoFCl + Cl⁺ + 2 e⁻", "eV": {"ωB97M-V": 14.81, "PBE0-D3(BJ)": 15.04, "r²SCAN-D4": 15.78, "B2GP-PLYP-D3(BJ)": 14.62, "CCSD(T)": 14.9}, "agreement": "They agree on its sign, and span 1.16 eV (8% of ωB97M-V's).", "of_which_eV": {"zero-point": -0.04, "spin–orbit": -0.02}, "dissociation_energy_of_CoFCl2⁺_into_these_in_ωB97M-V_eV": 4.11}, {"dissociative attachment": "e⁻ + CoFCl2 → CoFCl⁻ + Cl", "eV": {"ωB97M-V": -0.48, "PBE0-D3(BJ)": -0.1, "r²SCAN-D4": 0.34, "B2GP-PLYP-D3(BJ)": -0.39, "CCSD(T)": -0.26}, "agreement": "They disagree on its sign, and span 0.82 eV (171% of ωB97M-V's).", "of_which_eV": {"zero-point": -0.05, "spin–orbit": -0.05}, "dissociation_energy_of_CoFCl2⁻_into_these_in_ωB97M-V_eV": 3.94}, {"dissociative attachment": "e⁻ + CoFCl2 → CoFCl + Cl⁻", "eV": {"ωB97M-V": -1.76, "PBE0-D3(BJ)": -1.45, "r²SCAN-D4": -0.81, "B2GP-PLYP-D3(BJ)": -1.78, "CCSD(T)": -1.52}, "agreement": "They agree on its sign, and span 0.97 eV (55% of ωB97M-V's).", "of_which_eV": {"zero-point": -0.04, "spin–orbit": -0.01}, "dissociation_energy_of_CoFCl2⁻_into_these_in_ωB97M-V_eV": 2.66}, {"ion pair": "e⁻ + CoFCl2 → CoFCl⁺ + Cl⁻ + e⁻", "eV": {"ωB97M-V": 9.14, "PBE0-D3(BJ)": 9.14, "r²SCAN-D4": 9.25, "B2GP-PLYP-D3(BJ)": 9.11, "CCSD(T)": 9.22}, "agreement": "They agree on its sign, and span 0.14 eV (2% of ωB97M-V's).", "of_which_eV": {"zero-point": -0.03, "spin–orbit": 0.0}}]}], "notes": ["In ωB97M-V the lowest dissociative ionisation here is e⁻ + CoFCl2 → CoFCl⁺ + Cl + 2 e⁻, at 12.72 eV. It's the lowest in the other methods too.", "In ωB97M-V the lowest dissociative attachment here is e⁻ + CoFCl2 → CoFCl + Cl⁻, at -1.76 eV. It's the lowest in the other methods too."]}, "structures": [{"species": "CoFCl2", "spin": "quintet", "⟨S²⟩_in_ωB97M-V": 6.02, "spins_relaxed": ["singlet", "triplet", "quintet"], "starts_relaxed": {"by the learned potential": 42, "by DFT": 16}, "in_ωB97X-D3(BJ)": {"parts": [{"part": "Co", "count": 1, "Hirshfeld_charge_e": 0.51, "Hirshfeld_spin": 2.99}, {"part": "F", "count": 1, "distances_Å": {"Co–F": 1.722}, "Hirshfeld_charge_e": -0.24, "Hirshfeld_spin": 0.3}, {"part": "Cl", "count": 2, "distances_Å": {"Co–Cl": 2.084}, "Hirshfeld_charge_e": -0.13, "Hirshfeld_spin": 0.36}], "angles_degrees": {"Cl–Co–Cl": [119], "Cl–Co–F": [121]}, "zero_point_energy_eV": 0.123, "harmonic_wavenumbers_cm⁻¹": "111 130 144 411 477 716", "atoms_Å": "Co 0.000 0.000 0.000; F 0.737 -1.015 -1.179; Cl 0.075 2.075 -0.178; Cl -0.968 -0.823 1.651"}}, {"species": "CoFCl2⁺", "spin": "quartet", "⟨S²⟩_in_ωB97M-V": 3.76, "spins_relaxed": ["doublet", "quartet", "sextet"], "starts_relaxed": {"by the learned potential": 60, "by DFT": 18}, "in_ωB97X-D3(BJ)": {"parts": [{"part": "Co", "count": 1, "Hirshfeld_charge_e": 0.72, "Hirshfeld_spin": 2.73}, {"part": "F", "count": 1, "distances_Å": {"Co–F": 1.702}, "Hirshfeld_charge_e": -0.23, "Hirshfeld_spin": 0.2}, {"part": "Cl", "count": 1, "distances_Å": {"Co–Cl": 2.372}, "Hirshfeld_charge_e": 0.26, "Hirshfeld_spin": 0.03}, {"part": "Cl", "count": 1, "distances_Å": {"Co–Cl": 2.623}, "Hirshfeld_charge_e": 0.25, "Hirshfeld_spin": 0.04}], "angles_degrees": {"Cl–Co–Cl": [47], "Cl–Co–F": [132, 179]}, "zero_point_energy_eV": 0.108, "harmonic_wavenumbers_cm⁻¹": "37 82 93 216 566 752", "atoms_Å": "Co 0.000 0.000 0.000; F -1.107 0.224 -1.273; Cl 1.526 -0.317 1.788; Cl -0.313 -0.623 2.529"}}, {"species": "CoFCl2⁻", "spin": "quartet", "⟨S²⟩_in_ωB97M-V": 3.76, "spins_relaxed": ["doublet", "quartet"], "starts_relaxed": {"by the learned potential": 28, "by DFT": 9}, "in_ωB97X-D3(BJ)": {"parts": [{"part": "Co", "count": 1, "Hirshfeld_charge_e": 0.28, "Hirshfeld_spin": 2.71}, {"part": "F", "count": 1, "distances_Å": {"Co–F": 1.826}, "Hirshfeld_charge_e": -0.41, "Hirshfeld_spin": 0.11}, {"part": "Cl", "count": 2, "distances_Å": {"Co–Cl": 2.234}, "Hirshfeld_charge_e": -0.43, "Hirshfeld_spin": 0.09}], "angles_degrees": {"Cl–Co–Cl": [121], "Cl–Co–F": [119]}, "zero_point_energy_eV": 0.096, "harmonic_wavenumbers_cm⁻¹": "95 117 126 308 356 553", "atoms_Å": "Co 0.000 0.000 0.000; F 1.115 -1.017 -1.028; Cl -0.045 2.214 -0.295; Cl -1.114 -0.973 1.674"}}], "notes_on_the_results": {"doubts": ["In the reference determinant of B2GP-PLYP-D3(BJ), CoCl2⁻ is a mixture of spins (⟨S²⟩ is 2.17, against 2.00 for a pure triplet), which makes B2GP-PLYP-D3(BJ) less sure.", "In the reference determinant of CCSD(T), CoFCl⁻ is a mixture of spins (⟨S²⟩ is 2.19, against 2.00 for a pure triplet), which makes CCSD(T) and B2GP-PLYP-D3(BJ) less sure.", "The lowest state of CoFCl2 at the anion's structure differs from the anion's by more than one electron's orbital, so a spectrum's first strong band may be another's.", "In r²SCAN-D4 the adiabatic ionisation energy is above the vertical one, by up to 0.56 eV in electronic energy, which a method's own lowest structures and states couldn't give. These are single points on ωB97X-D3(BJ)'s, so at least one of the two values is poor there."]}, "run_times": ["search over shapes, conformers and spins, with the learned potential OrbMol-v2, 2 runs (3 to 4 atoms): 14 to 21 s each on 4 vCPUs (AMD EPYC).", "ωB97X-D3(BJ) relaxations of a neutral species, with its vibrations, and its single points in four functionals and with spin–orbit coupling, and its ions at that structure, its Hartree–Fock orbitals and its dipole in small fields, in PySCF, 5 runs (1 to 4 atoms): 14 to 1,394 s each on 4 vCPUs (AMD EPYC).", "CCSD(T) in a quadruple-zeta basis, in PySCF, 6 runs (4 atoms): 673 to 1,300 s each on 16 vCPUs (AMD EPYC, Intel Xeon).", "search over the ions' shapes, conformers and spins, with the learned potential OrbMol-v2, 3 runs (3 to 4 atoms): 22 to 24 s each on 4 vCPUs (AMD EPYC).", "ωB97X-D3(BJ) relaxations of a cation, with its vibrations, and its single points in four functionals and with spin–orbit coupling, in PySCF, 5 runs (1 to 4 atoms): 10 to 1,587 s each on 4 vCPUs (AMD EPYC).", "ωB97X-D3(BJ) relaxations of an anion, with its vibrations, and its single points in four functionals and with spin–orbit coupling, in PySCF, 5 runs (1 to 4 atoms): 13 to 1,005 s each on 4 vCPUs (AMD EPYC, Intel Xeon).", "CCSD(T) in a quadruple-zeta basis, in PySCF, 12 runs (3 atoms): 175 to 584 s each on 8 vCPUs (AMD EPYC, Intel Xeon).", "CCSD(T) in a quadruple-zeta basis, in PySCF, 6 runs (1 atoms): 6 to 10 s each on 4 vCPUs (AMD EPYC)."]}